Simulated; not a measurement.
{"formula": "Ca2MgO3", "space_group": "Immm", "property": "refractive index and optical absorption", "method": {"name": "r²SCAN by independent particles, moved to HSE06's gap, without excitons, local fields, phonons or spin–orbit coupling", "program": "dft", "known_error": "In our tests on 54 crystals with direct gaps over 1.2 eV, it missed the refractive index measured below the gap by 3% on average, while Abbe numbers were about a quarter too high, and absorption near the edge was often only half the measured."}, "notes": ["The onsets rest on HSE06's gap, which is too narrow in such oxides, and leave out excitons, which lower a real edge and so take back some of that error: little of it in MgO, and more than all of it in cubic Li₂O.", "The remaining notes are on the crystal's structure and ground state.", "The gap in r²SCAN is typically 20 to 30% too narrow, by our tests."], "structure": {"cell": {"a": 3.237, "b": 4.675, "c": 9.793}, "sites": [["Ca", "4i", 0, 0, 0.3343], ["Mg", "2a", 0, 0, 0], ["O", "2d", 0.5, 0, 0.5], ["O", "4j", 0.5, 0, 0.1514]], "relaxed_in": "r²SCAN", "starting_structure": "a calculated one from the Alexandria database"}, "values": {"refractive_index_at_long_wavelengths": 1.81, "electronic_permittivity": 3.28, "refractive_index_at_589_nm": 1.84, "birefringence_at_long_wavelengths": 0.004, "birefringence_at_589_nm": 0.004, "abbe_number": 44, "onset_of_direct_absorption_at_1_per_μm_eV": 5.89, "onset_above_band_gap_eV": 0.04, "onset_of_direct_absorption_at_10_per_μm_eV": 6.21, "direct_absorption_at_589_nm_per_μm": 0, "efficiency_of_an_ideal_solar_cell_0.5_μm_thick_by_direct_absorption_percent": 0.0}, "ground_state": {"method": "r²SCAN", "program": "dft", "energy_above_hull_meV_per_atom": 94, "magnetic_order": "none"}, "notes_on_the_results": {"notes": ["Every transition is moved up by 0.81 eV, which makes the least direct gap 5.85 eV, as in HSE06. That is also its band gap.", "The transition across r²SCAN's least direct gap, at Γ, is allowed: its Kane energy 2|p|²/m is 6.11 eV, as a mean over polarisations (0.00 along a, 8.9 along b and 9.4 along c). That is summed over the 2 transitions within about 0.03 eV of the lowest. Another strong transition lies only 0.08 eV higher, and isn't counted.", "The polarisations' onsets lie close together: their spread, from where one reaches 1 per μm to where all do, is 0.08 eV.", "Up to 13 eV, the mean ε₂, smoothed, has a peak of 5.4 at 11.2 eV."]}, "run_times": {"this_property": ["HSE06 single point (6 atoms, 72 k-points): 7 s on 16 vCPUs (AMD EPYC).", "r²SCAN single point with independent-particle optics, 2 runs (6 atoms, 240 k-points): 7 s (1 k-point for the optics, 22 empty bands) and 1.9 min (28 empty bands) on 4 vCPUs (AMD EPYC).", "Together these used 9.9 vCPU-minutes."]}}